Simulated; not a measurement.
{"formula": "Y2Ni4GeSi3", "space_group": "P-4m2", "property": "orbital make-up of the electronic states", "method": {"name": "r²SCAN, with Löwdin's projections of the states", "program": "our DFT code", "known_error": "In our tests on 61 crystals, our DFT code and VASP agreed within 0.05 eV on a centre and 1 point on a share nine times in ten, but another choice of orbitals often changes a share by 10 to 60% of itself, and typically moves a centre by 0.1 eV, or by 0.3 for an early metal's d and 0.7 for a metal's p."}, "notes": ["Our DFT code projects the states on free atoms' orbitals, made orthogonal by Löwdin's method, and our own script averages over energy, so counts and shares are approximate.", "A shell's centre is the mean energy of the middle 80% of its filled states, over all its element's atoms, and its marks are the means around their 10% and 90% points. Its count includes its share of the bonds, so a formally empty shell has one too.", "Energies are from the Fermi level, and states are counted down to −12 eV, or −17 for Y 4d, Ge 4s, Ge 4p and Si 3p. A shell may have gaps between its marks, so its centre is a mean and needn't be a level. Weight in a distant band can pull a mark far out, and the centre too.", "Densities of states are of both spins, and are converged to about 5%, except beside narrow peaks and in dips. Those at the Fermi level are averaged over about 0.1 eV, so beside a steep edge they take in its tail.", "The rest of the states lies in shells that aren't named, such as most elements' outer s, or in no orbital, as between the atoms. Most metals' empty p shells aren't projected on, so their neighbours' counts and shares take in part of that weight.", "The d shell of Y is wide enough to take in part of the neighbours' states, so its weight in the filled states and at the Fermi level can be too high."], "values": {"filled_shells": {"Y 4d": {"electrons_per_atom": 2.2, "centre_eV": -2.91, "lower_mark_eV": -8.1, "upper_mark_eV": -0.4}, "Ni 3d": {"electrons_per_atom": 8.9, "centre_eV": -2.38, "lower_mark_eV": -3.9, "upper_mark_eV": -1.1}, "Ge 4s": {"electrons_per_atom": 1.4, "centre_eV": -9.55, "lower_mark_eV": -11.9, "upper_mark_eV": -4.3}, "Ge 4p": {"electrons_per_atom": 3.0, "centre_eV": -4.12, "lower_mark_eV": -8.2, "upper_mark_eV": -0.9}, "Si 3p": {"electrons_per_atom": 3.1, "centre_eV": -3.57, "lower_mark_eV": -6.2, "upper_mark_eV": -0.8}}, "states_at_the_fermi_level_per_eV_per_atom": 0.48, "mean_states_per_eV_per_atom_in_ranges_from_the_fermi_level": {"−1.5 to 0 eV": 0.64, "−0.3 to 0 eV": 0.53, "0 to 0.3 eV": 0.42, "0 to 1.5 eV": 0.35}, "shares_at_the_fermi_level_percent": {"Ni 3d": 41, "Y 4d": 25, "Si 3p": 21, "Ge 4p": 4, "the rest": 8}, "states_at_the_fermi_level_per_eV_per_atom_of_its_element": {"Y 4d": 0.6, "Ni 3d": 0.5, "Ge 4s": 0.019, "Ge 4p": 0.2, "Si 3p": 0.34}}, "structure": {"cell": {"a": 3.967, "c": 9.491}, "sites": [["Y", "2g", 0, 0.5, 0.2477], ["Ni", "1a", 0, 0, 0], ["Ni", "1b", 0.5, 0.5, 0], ["Ni", "2g", 0, 0.5, 0.63], ["Ge", "1c", 0.5, 0.5, 0.5], ["Si", "1d", 0, 0, 0.5], ["Si", "2g", 0, 0.5, 0.8732]], "relaxed_in": "r²SCAN", "starting_structure": "a calculated one from the Alexandria database"}, "ground_state": {"method": "r²SCAN", "program": "our DFT code", "energy_above_hull_meV_per_atom": 17, "magnetic_order": "none"}, "notes_on_the_results": {"notes": ["Within 1.5 eV of the Fermi level the density of states, per eV and atom and averaged over about 0.1 eV, is highest (0.95) at the lower end of that range. Within 1.5 eV of the Fermi level it is lowest (0.20) at the upper end of that range."]}, "run_times": {"this_property": ["Our DFT code, r²SCAN single point with density of states (10 atoms, 324 k-points, 2,023-point k-mesh for the density of states): 27 s on 16 vCPUs (AMD EPYC)."]}}